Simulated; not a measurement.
{"reaction": "InMe2(dmp) + NH3 → InMe(NH2)(dmp) + CH4", "what": "Exchange of Me in (3-dimethylaminopropyl)dimethylindium (DADI) with NH3, in the gas", "ligands": {"Me": "methyl", "dmp": "3-dimethylaminopropyl", "NH2": "amido"}, "about": "Each species is calculated as one uncharged molecule in vacuum, in its lowest form found, whatever its form in a real solid, liquid or vapour. Molecules are chosen to fill series, and some have never been made.", "series": ["Exchange of Me in InMe2Z with NH3, in the gas", "Exchange of Me in InMe2(dmp) with a co-reactant, in the gas"], "method": {"program": "The DFT code, in Gaussian basis sets, with all electrons and scalar relativity (X2C).", "structures": "Shapes, conformers and spins were searched with the learned potential OrbMol-v2. The lowest few of each spin were then relaxed in PBE0-D3(BJ), which also gave the harmonic vibrations. That used x2c-TZVPPall on C and H, and the energies' basis on other atoms.", "energies": "Single points on those structures, each with a search for lower electronic states, in x2c-TZVPPall (quadruple zeta from K on) with added diffuse functions, and with no counterpoise correction. Open shells are unrestricted, and so is a singlet where that lowers it. Each species has the spin that is lowest in ωB97M-V, which is the main method. ωB97M(2) is a double hybrid.", "CCSD(T)": "On restricted Hartree–Fock orbitals, in x2c-TZVPPall, plus MP2's change on going to x2c-QZVPPall with added diffuse functions. Hf to Hg instead have cc-pwCVTZ-PP and cc-pwCVQZ-PP, with core potentials. The valence is correlated, with any shells just under it, and the rest is frozen. It isn't extrapolated to a complete basis.", "thermal_terms": "An ideal gas at 1 bar, of rigid rotors with PBE0-D3(BJ)'s unscaled harmonic vibrations. The entropy of modes under about 100 cm⁻¹ is damped by Grimme's formula. Only one conformer counts, so entropies and free energies of floppy molecules are rough. All the methods share these terms, and the spin–orbit shift.", "charges_and_bond_orders": "Intrinsic charges and spin populations come from the DFT code's own form of intrinsic atomic orbitals, and bond orders are Wiberg–Mayer indices in similar orbitals.", "spin_orbit_coupling": "Its shift is that of self-consistent two-component PBE0, in a triple-zeta basis with spin–orbit core potentials on heavy atoms. A light degenerate radical has its first-order lowering instead, and a free F, Cl or Br atom has its hydride's shift plus that lowering (an atom's from the DFT code's built-in PBE atom)."}, "check_against_measurements": "This reaction counts as unchecked, as the check had too few cases like it. On 30 measured exchange enthalpies (nearly all the mean, per ligand, of replacing all of a centre's halides, methyls or hydrides with HF or water), ωB97M-V is off by a mean of 5 kJ/mol (11%), and passes the marks that were set beforehand.", "check_of_the_search": "Of 139 random reactions that were searched again, with 2.5 times the effort and other random starts, 0 of 263 species and 2 of 32 saddles came out over 4 kJ/mol lower. The largest fall in a barrier was 41 kJ/mol (13%). The reaction enthalpies moved by a mean of 0.1 kJ/mol (0.04%). That leaves out 1 whose repeat hadn't ended.", "products_less_reactants": {"enthalpy_at_298_K_kJ_per_mol": {"ωB97M-V": -39.1, "PBE0-D3(BJ)": -37.8, "r²SCAN-D4": -43.7, "ωB97M(2)": -41.6, "CCSD(T)": -41.0}, "agreement": "The 5 values agree on its sign. They span 6 kJ/mol, or 15% of ωB97M-V's.", "its_parts_kJ_per_mol": {"ωB97M-V electronic energy": -38.8, "spin–orbit shift": 0.1, "PBE0-D3(BJ) zero-point energy": 0.2, "heating to 298 K": -0.7}, "PBE0-D3(BJ)_entropy_at_298_K_J_per_mol_K": -12, "ωB97M-V_Gibbs_energy_at_1_bar_kJ_per_mol": {"298 K": -35, "500 K": -33, "700 K": -31}, "D3(BJ)_dispersion's_part_of_PBE0's_value_kJ_per_mol": 1.3}, "barrier": {"path": "One step, in the reactant's spin, in which one molecule of the co-reactant binds to the centre, and passes a hydrogen to the leaving ligand's donor atom. No other mechanism was searched, and one may be faster. Any complex of the two reactants isn't calculated here. Where a Lewis acid meets a base such as NH3 or H2O, the barrier from their complex can be higher by 100 kJ/mol or more.", "search": "It's the lowest found in 24 tries with the learned potential OrbMol-v2, refined in PBE0-D3(BJ). Only the potential's own saddle, which lies close by, was followed downhill to both sides.", "check_against_measurements": "This kind of step is unchecked, as the check had no such case. A check on 9 measured activation energies (of β-hydride elimination from alkyls of B, Al and Ga, and of the decay of SiH4, Si2H6 and GeH4) missed its marks, as only 5 gave a saddle in PBE0. With ωB97M-V added for such saddles, 9 of the same cases give one, and ωB97M-V is off by a mean of 10 kJ/mol (6.3%), and most on Si2H6, whose saddle lies under its products. Its changes between like molecules are 83% off, and too few are clear for a verdict.", "from_the_separate_reactants_to_the_saddle_without_tunnelling": {"enthalpy_at_298_K_kJ_per_mol": {"ωB97M-V": 98.8, "PBE0-D3(BJ)": 86.8, "r²SCAN-D4": 78.5, "ωB97M(2)": 102.4, "CCSD(T)": 102.8}, "agreement": "The 5 values agree on its sign. They span 24 kJ/mol, or 25% of ωB97M-V's.", "its_parts_kJ_per_mol": {"ωB97M-V electronic energy": 109.4, "spin–orbit shift": 0.2, "PBE0-D3(BJ) zero-point energy": -7.6, "heating to 298 K": -3.3}, "PBE0-D3(BJ)_entropy_at_298_K_J_per_mol_K": -149, "ωB97M-V_Gibbs_energy_at_1_bar_kJ_per_mol": {"298 K": 143, "500 K": 175, "700 K": 205}, "D3(BJ)_dispersion's_part_of_PBE0's_value_kJ_per_mol": -9.8}, "saddle_in_PBE0-D3(BJ)": {"imaginary_wavenumber_cm⁻¹": 1406, "breaking": [{"bond": "N–H", "length_Å": 1.266, "order": 0.47}, {"bond": "In–C", "length_Å": 2.567, "order": 0.27}], "forming": [{"bond": "C–H", "length_Å": 1.473, "order": 0.37}, {"bond": "In–N", "length_Å": 2.236, "order": 0.47}], "moving_hydrogen's_intrinsic_charge_e": 0.27, "centre's_intrinsic_charge_e": 0.97, "atoms_Å": "In 0.000 0.000 0.000; C 1.533 -0.969 -1.165; H 1.471 -2.048 -1.023; H 2.532 -0.638 -0.882; H 1.386 -0.754 -2.225; C -1.251 -2.061 0.882; H -2.090 -2.041 1.586; H -0.348 -2.108 1.508; H -1.281 -3.011 0.340; C -0.197 1.310 1.720; C 0.259 2.725 1.392; C -0.186 3.178 0.008; N 0.336 2.327 -1.060; C -0.377 2.549 -2.305; C 1.761 2.526 -1.259; H 0.344 0.908 2.577; H -1.257 1.300 1.987; H 1.348 2.800 1.466; H -0.131 3.453 2.112; H 0.098 4.227 -0.171; H -1.278 3.127 -0.045; H -0.001 1.868 -3.069; H -1.438 2.349 -2.162; H -0.253 3.580 -2.669; H 1.988 3.564 -1.547; H 2.116 1.859 -2.045; H 2.312 2.292 -0.350; N -1.993 -0.230 -0.987; H -1.792 -1.156 -0.147; H -2.072 -0.521 -1.953; H -2.765 0.387 -0.771"}}, "rates": {"method": "Transition-state theory for this one path, with no tunnelling or recrossing, for a free precursor molecule in 100 Pa of the co-reactant. It's capped where the step or its reverse would outrun the collisions of hard spheres 5 Å across. Where the two bind by over about 90 kJ/mol, most of the precursor can be held as their complex, and reacts more slowly than this. It's the forward rate alone, in the high-pressure limit, so a small molecule at a reactor's pressure can be far slower, and a surface far faster. The rates aren't checked against measurements, and an error of 10 kJ/mol changes one 8-fold at 300 °C. The methods share their entropies, whose error can be tenfold too, and isn't in the spread.", "200 °C": {"log10_of_the_rate_per_s": {"ωB97M-V": -8.8, "PBE0-D3(BJ)": -7.5, "r²SCAN-D4": -6.6, "ωB97M(2)": -9.2, "CCSD(T)": -9.3}, "spread_across_methods_in_powers_of_ten": 2.7, "in_ωB97M-V": {"set_by": "the saddle", "ΔH_kJ_per_mol": 100, "log10_of_the_prefactor_of_exp(−ΔH/RT)_per_s": 2.2}}, "300 °C": {"log10_of_the_rate_per_s": {"ωB97M-V": -6.9, "PBE0-D3(BJ)": -5.8, "r²SCAN-D4": -5.0, "ωB97M(2)": -7.2, "CCSD(T)": -7.2}, "spread_across_methods_in_powers_of_ten": 2.2, "in_ωB97M-V": {"set_by": "the saddle", "ΔH_kJ_per_mol": 101, "log10_of_the_prefactor_of_exp(−ΔH/RT)_per_s": 2.3}}, "400 °C": {"log10_of_the_rate_per_s": {"ωB97M-V": -5.5, "PBE0-D3(BJ)": -4.5, "r²SCAN-D4": -3.9, "ωB97M(2)": -5.7, "CCSD(T)": -5.8}, "spread_across_methods_in_powers_of_ten": 1.9, "in_ωB97M-V": {"set_by": "the saddle", "ΔH_kJ_per_mol": 102, "log10_of_the_prefactor_of_exp(−ΔH/RT)_per_s": 2.5}}}, "species": [{"species": "InMe2(dmp)", "name": "(3-dimethylaminopropyl)dimethylindium (DADI)", "formula": "C7H18InN", "spin": "singlet", "starts_relaxed": {"by the learned potential": 24, "by DFT, until clearly higher": 1}, "in_PBE0-D3(BJ)": {"bonds_to_the_centre": [{"ligand": "Me", "count": 2, "distances_Å": {"In–C": 2.176}, "bond_order": 0.83, "relaxed_force_constant_N_per_m": 178, "ligand's_intrinsic_charge_e": -0.36}, {"ligand": "dmp", "count": 1, "binds": "by 2 of its 2 possible donor atoms", "distances_Å": {"In–C": 2.196, "In–N": 2.426}, "sum_of_those_bonds'_orders": 1.1, "ligand's_intrinsic_charge_e": -0.16}], "angles_degrees": {"C–In–C": [119, 120], "C–In–N": [81, 101]}, "centre's_charge_e": {"intrinsic": 0.88, "Bader": 1.26}, "dipole_moment_D": 3.26, "highest_filled_level_eV": -6.17, "orbital_gap_eV": 5.82, "zero_point_energy_kJ_per_mol": 626.5, "entropy_at_298_K_J_per_mol_K": 488, "strongest_harmonic_infrared_bands_[cm⁻¹,km/mol]": [[716, 55], [3003, 116], [3021, 89], [3042, 55], [3129, 73]], "atoms_Å": "In 0.000 0.000 0.000; C 1.605 -1.017 -1.061; H 1.815 -1.979 -0.589; H 2.527 -0.433 -1.053; H 1.329 -1.215 -2.099; C -2.015 -0.818 -0.120; H -2.750 -0.123 0.290; H -2.079 -1.745 0.453; H -2.291 -1.049 -1.151; C 0.456 1.481 1.556; C 0.700 2.809 0.846; C -0.303 3.053 -0.271; N -0.245 2.022 -1.318; C -1.458 2.028 -2.123; C 0.920 2.203 -2.176; H 1.318 1.201 2.162; H -0.399 1.567 2.233; H 1.715 2.839 0.436; H 0.638 3.665 1.530; H -0.168 4.046 -0.725; H -1.311 3.022 0.152; H -1.403 1.243 -2.878; H -2.323 1.834 -1.489; H -1.597 2.992 -2.632; H 0.873 3.164 -2.706; H 0.964 1.396 -2.907; H 1.834 2.171 -1.586"}}, {"species": "NH3", "name": "ammonia", "formula": "H3N", "smiles": "N", "spin": "singlet"}, {"species": "InMe(NH2)(dmp)", "name": "amido(3-dimethylaminopropyl)(methyl)indium", "formula": "C6H17InN2", "spin": "singlet", "starts_relaxed": {"by the learned potential": 32, "by DFT, until clearly higher": 2}, "in_PBE0-D3(BJ)": {"bonds_to_the_centre": [{"ligand": "Me", "count": 1, "distances_Å": {"In–C": 2.163}, "bond_order": 0.84, "relaxed_force_constant_N_per_m": 185, "ligand's_intrinsic_charge_e": -0.34}, {"ligand": "NH2", "count": 1, "distances_Å": {"In–N": 2.078}, "bond_order": 0.83, "relaxed_force_constant_N_per_m": 199, "ligand's_intrinsic_charge_e": -0.44}, {"ligand": "dmp", "count": 1, "binds": "by 2 of its 2 possible donor atoms", "distances_Å": {"In–C": 2.183, "In–N": 2.419}, "sum_of_those_bonds'_orders": 1.09, "ligand's_intrinsic_charge_e": -0.15}], "angles_degrees": {"C–In–C": [132], "C–In–N": [81, 102, 112, 116], "N–In–N": [96]}, "centre's_charge_e": {"intrinsic": 0.94, "Bader": 1.37}, "dipole_moment_D": 2.46, "highest_filled_level_eV": -6.01, "orbital_gap_eV": 5.66, "zero_point_energy_kJ_per_mol": 599.8, "entropy_at_298_K_J_per_mol_K": 482, "strongest_harmonic_infrared_bands_[cm⁻¹,km/mol]": [[464, 105], [548, 48], [2994, 51], [3003, 124], [3028, 74]], "atoms_Å": "In 0.000 0.000 0.000; C -1.523 -1.532 0.120; H -2.516 -1.100 0.246; H -1.528 -2.139 -0.786; H -1.321 -2.193 0.965; N 1.962 -0.655 0.198; H 2.118 -1.648 0.086; H 2.638 -0.185 -0.388; C -0.093 2.089 -0.627; C -0.434 2.925 0.605; C 0.241 2.404 1.866; N -0.150 1.025 2.186; C 0.781 0.426 3.133; C -1.511 0.959 2.700; H 0.894 2.363 -1.010; H -0.808 2.263 -1.431; H -0.133 3.973 0.484; H -1.517 2.950 0.756; H 1.324 2.397 1.712; H 0.035 3.056 2.727; H 0.450 -0.585 3.376; H 0.836 1.009 4.062; H 1.766 0.353 2.672; H -2.215 1.359 1.972; H -1.777 -0.080 2.890; H -1.612 1.528 3.634"}}, {"species": "CH4", "name": "methane", "formula": "CH4", "smiles": "C", "spin": "singlet"}], "run_times": ["search over shapes, conformers and spins, with the learned potential OrbMol-v2, 4 runs (4 to 27 atoms): 11 to 232 s each on 4 vCPUs (AMD EPYC).", "PBE0-D3(BJ) relaxations and vibrations, in the DFT code, 2 runs (26 to 27 atoms): 184 to 202 s each on 16 vCPUs (AMD EPYC).", "single points in four functionals, with PBE0's charges and bond orders, in the DFT code, 3 runs (26 to 31 atoms): 115 to 156 s each on 16 vCPUs (AMD EPYC).", "PBE0-D3(BJ) relaxations and vibrations, in the DFT code, 2 runs (4 to 5 atoms): 7 s each on 4 vCPUs (AMD EPYC).", "single points in four functionals, with PBE0's charges and bond orders, in the DFT code, 2 runs (4 to 5 atoms): 14 to 15 s each on 4 vCPUs (AMD EPYC).", "PBE0 single points without and with spin–orbit coupling, in the DFT code, 3 runs (26 to 31 atoms): 22 to 31 s each on 8 vCPUs (AMD EPYC).", "CCSD(T) in a triple-zeta basis, and MP2 in a quadruple-zeta one, in the DFT code, 2 runs (26 to 27 atoms): 26 to 31 s each on one H200.", "PBE0 single points without and with spin–orbit coupling, in the DFT code, 2 runs (4 to 5 atoms): 3 s each on 4 vCPUs (AMD EPYC).", "CCSD(T) in a triple-zeta basis, and MP2 in a quadruple-zeta one, in the DFT code, 2 runs (4 to 5 atoms): 3 to 5 s each on 4 vCPUs (AMD EPYC).", "search for the saddle point, with the learned potential OrbMol-v2 (31 atoms): 943 s on 4 vCPUs (AMD EPYC).", "PBE0-D3(BJ) saddle search and vibrations, in the DFT code (31 atoms): 220 s on 16 vCPUs (AMD EPYC).", "CCSD(T) in a triple-zeta basis, and MP2 in a quadruple-zeta one, in the DFT code (31 atoms): 49 s on one H100."]}